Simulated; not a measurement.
{"material": "amorphous B₄₇Al₃₃Si₂₀ oxide", "nominal_atomic_percent": {"Al": 12.69, "B": 18.08, "O": 61.54, "Si": 7.69}, "how_its_cells_were_made": "The learned potential PET-MAD-S 1.6 cooled 6 melts of about 99 atoms (starting temperature 3200 to 4300 K) at 87 to 120 K/ps, with its pressure corrected to DFT's, to 45% of their starting temperature, and then to 300 K in a few ps. VASP, in r²SCAN+rVV10 without spin, then relaxed each glass's atoms and volume at 0 K. Springs kept the hot anions from pairing. So fast a quench leaves more disorder than a real glass has, and the composition may really crystallise or unmix.", "cell": "Number 6 of 6. One cell's values scatter about the glass's.", "atoms_in_the_cell": {"Al": 12, "B": 18, "O": 61, "Si": 8}, "structure": {"method": "A learned potential's quench, last relaxed in r²SCAN+rVV10 by our DFT code.", "cubic_cell_side_angstrom": 10.752, "positions_angstrom": {"Al": [[9.79, 3.08, 0.52], [10.26, 7.86, 7.82], [10.48, 5.08, 6.45], [2.74, 1.24, 3.09], [7.83, 6.87, 6.49], [2.84, 8.93, 7.83], [3.97, 6.62, 3.58], [2.15, 7.73, 1.86], [10.08, 0.74, 2.66], [2.31, 6.58, 6.71], [7.97, 9.27, 9.9], [6.55, 3.02, 6.98]], "B": [[0.91, 6.67, 4.21], [5.08, 9.05, 9.89], [8.9, 9.18, 1.92], [3.0, 4.78, 10.02], [8.24, 3.82, 5.72], [4.84, 8.81, 1.81], [2.5, 10.17, 1.13], [1.01, 6.08, 10.69], [1.36, 2.69, 1.91], [3.86, 1.95, 7.53], [9.08, 9.81, 6.86], [9.37, 6.92, 10.21], [0.18, 1.88, 8.93], [4.99, 7.26, 6.26], [3.06, 10.63, 5.42], [0.54, 10.67, 7.82], [5.64, 1.91, 2.26], [7.77, 1.46, 1.12]], "O": [[6.8, 0.18, 4.56], [6.35, 8.96, 9.41], [2.81, 0.41, 0.22], [6.9, 1.38, 2.16], [8.18, 6.74, 4.83], [6.16, 7.16, 6.93], [3.81, 4.85, 0.33], [7.57, 2.37, 8.17], [2.48, 10.02, 6.49], [2.65, 2.84, 2.28], [7.58, 2.52, 5.5], [8.39, 8.07, 2.56], [4.86, 7.02, 4.94], [8.6, 0.18, 6.35], [9.5, 4.08, 5.43], [2.66, 2.42, 7.04], [5.28, 2.99, 1.58], [0.89, 1.45, 2.44], [1.29, 6.43, 1.19], [8.57, 10.66, 8.97], [3.07, 5.06, 6.71], [2.89, 10.37, 2.4], [8.49, 5.52, 2.52], [1.35, 1.96, 9.59], [9.38, 8.08, 9.43], [0.56, 3.48, 1.15], [9.99, 9.8, 2.44], [1.55, 10.31, 8.72], [4.31, 5.09, 2.93], [9.14, 1.64, 1.39], [9.75, 2.26, 9.6], [0.95, 6.16, 5.51], [10.47, 6.13, 10.18], [3.18, 3.88, 9.01], [7.35, 4.56, 6.47], [8.43, 4.08, 0.37], [3.97, 7.75, 2.16], [3.8, 1.1, 8.62], [8.6, 8.55, 6.93], [3.94, 9.1, 9.15], [7.35, 1.52, 10.6], [4.95, 9.17, 0.54], [4.8, 1.24, 3.16], [2.12, 7.07, 3.64], [0.76, 4.2, 7.54], [6.21, 5.37, 1.13], [9.3, 1.23, 4.08], [5.57, 9.41, 2.81], [1.84, 9.04, 0.79], [3.74, 7.61, 6.89], [10.52, 6.85, 3.56], [1.34, 7.68, 7.74], [8.28, 9.63, 0.8], [5.02, 2.34, 6.96], [10.48, 9.68, 7.28], [4.34, 10.17, 5.06], [2.47, 0.87, 4.75], [1.94, 5.63, 9.8], [8.21, 6.66, 0.09], [0.04, 1.18, 7.77], [9.5, 6.32, 7.24]], "Si": [[2.36, 3.91, 7.57], [7.81, 5.38, 1.05], [8.87, 6.81, 3.42], [5.38, 10.57, 3.91], [8.1, 0.98, 5.05], [2.48, 0.76, 9.47], [4.84, 4.56, 1.53], [8.23, 1.44, 9.24]]}}, "density": {"method": "The volume that VASP's r²SCAN+rVV10 gave after the learned potential's quench.", "known_error": "It was 4% from the measured density (root mean square) in 45 oxide glasses and dense films.", "g_per_cm3": 2.3}, "thermal_conductivity": {"method": "Calculated by the harmonic theory of Allen and Feldman, in r²SCAN+rVV10 without spin, by our plane-wave PAW DFT code. That relaxed the cell's atoms again at its volume, to 0.003 eV/Å, and found its force constants by perturbation theory, at 500 eV and Γ. They were interpolated to 4×4×4 wavevectors, with the long-ranged forces of the Born charges. A mode's diffusivity sums its couplings to the others by the heat flux, and we gave that sum's delta function a Gaussian's standard deviation of 1.7 meV, which is four spacings of the lower half of the modes. The modes have Bose–Einstein statistics, and the structure is frozen at every temperature. Anharmonicity, the long free paths of sound waves, any electrons' heat and a film's interfaces are left out.", "known_error": "It usually reads low, and it failed its check on films. For about 55 bulk oxide glasses at room temperature, it gave a median 0.8 of the measured value, and 0.65 to 1.1 for eight in ten. About a quarter of those were measured as diffusivities, which we multiplied by our own heat capacities. For 19 oxide and nitride films the median was 0.8 too, but that range was 0.5 to 1.6, and it predicted the changes between one laboratory's films no better than assuming none. In–Zn and In–Ga–Zn oxides read 0.45 to 0.75, and no oxide of Hf or Zr could be checked. Other temperatures are nearly unchecked, and the cold values can be much lower still, as Si₃N₄'s was at 100 K.", "cautions": ["Some of these results are doubtful; see the notes after them."], "at_300_k_w_per_m_k": 0.798, "along_x_y_and_z_at_300_k_w_per_m_k": [0.943, 0.702, 0.748], "by_temperature_w_per_m_k": {"100 K": 0.389, "150 K": 0.543, "200 K": 0.654, "250 K": 0.736, "300 K": 0.798, "400 K": 0.884, "500 K": 0.941, "600 K": 0.98}, "notes_on_the_results": {"cautions": ["In this cell, some interpolated modes away from Γ are imaginary, and are left out."]}}, "dielectric_response": {"method": "Perturbation theory in r²SCAN+rVV10 by our DFT code, on a shifted 2×2×2 mesh, with the ions' part from the harmonic modes at Γ. One soft mode can dominate that part in a cell.", "known_error": "These weren't themselves checked against measurements. In 356 oxide cells both constants were a median 2% above those of a method in VASP, whose static constant erred by about 25% against measured oxides. That one was 1.6 to 1.8 times too high for five of nine films with much La or Zr, and only 0.4 to 0.6 of the four highest measured constants, those of Nb₂O₅, SrTa₂O₆, LaLuO₃ and a bismuth borate.", "electronic_dielectric_constant": 2.33, "static_dielectric_constant": 5.05, "mean_born_charges_e": {"Al": 2.74, "B": 2.22, "O": -1.63, "Si": 3.32}}, "run_times": ["r²SCAN+rVV10 relaxation, perturbation theory with a field and Allen–Feldman sums in our DFT code (99 atoms): 323 s on 16 vCPUs (AMD EPYC)."]}